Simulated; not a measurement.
{"formula": "Ag2ZnSiS4", "space_group": "Pc", "property": "point defect", "of": {"defect": "Li on Zn's site"}, "method": {"name": "HSE06 supercell at one k-point, with the atoms held where r²SCAN left them after a search in PBEsol, and corrected for its size", "program": "VASP 6.6.1, with our DFT code for the band gap and the permittivities, and pydefect 0.10.1 for the correction", "known_error": "Only two deep acceptors' levels were checked, which were 0.06 and 0.13 eV deeper than measured."}, "notes": ["Charges from +1 to −1 were calculated, in a supercell of 64 atoms whose images lie 12.1 Å apart. There, at one mean-value k-point, away from Γ, VASP relaxed eight defect structures with PBEsol, and then, with r²SCAN, the best at each charge that the defect held. A relaxation stops, often at its first step in the second functional, once it is predicted to gain under 4 meV more in the first or 8 meV in the second, and that gain is counted. One that runs out of steps may have up to 50 meV left. The size correction (after Kumagai and Oba) uses a static permittivity of 8.5 to 8.7 by axis.", "This Li has no valence electron left to give once the defect's charge is −1, so at +1 the further holes are on the host's atoms, some of which may have formed a new bond. Only the nearest neighbours are listed, so longer bonds may be left out.", "The remaining notes are on the crystal's structure and ground state.", "r²SCAN puts Cu's and Ag's filled d levels too high, so such a compound's gap is typically 0.6 to 1.1 eV too narrow, and can close."], "caution": "Some of these results are doubtful; see the notes after them.", "values": {"host_band_gap_eV": 2.95, "stable_charges": [1, 0, -1], "transition_levels": [{"charges": "+1/0", "above_valence_band_eV": 0.05, "below_conduction_band_eV": 2.91}, {"charges": "0/-1", "above_valence_band_eV": 0.17, "below_conduction_band_eV": 2.78, "kind": "shallow acceptor"}]}, "structure": {"cell": {"a": 6.427, "b": 6.553, "c": 10.163, "beta": 128.8}, "sites": [["Ag", "2a", 0, 0.1536, 0], ["Ag", "2a", 0.234, 0.3205, 0.7475], ["Zn", "2a", 0.7418, 0.3142, 0.242], ["Si", "2a", 0.4979, 0.184, 0.4951], ["S", "2a", 0.1529, 0.1994, 0.4816], ["S", "2a", 0.4096, 0.3156, 0.2733], ["S", "2a", 0.6124, 0.1265, 0.0075], ["S", "2a", 0.8166, 0.3406, 0.7188]], "relaxed_in": "r²SCAN", "starting_structure": "a calculated one from the Materials Project"}, "ground_state": {"method": "r²SCAN", "program": "our DFT code", "energy_above_hull_meV_per_atom": 0, "magnetic_order": "none"}, "notes_on_the_results": {"notes": ["VASP then ran HSE06 on three of the defect's structures and on the perfect cell, with the atoms held. Those are the states that were stable in r²SCAN or might become so, and the hybrid hasn't tested any other charge. The valence-band top is the perfect cell's highest level, moved by r²SCAN's step from its k-point to the true top, and the gap of 3.0 eV is HSE06's by our DFT code.", "As the Fermi level rises through the gap, the defect's charge goes from +1 to 0, then −1. (+1/0) lies 0.05 eV above the valence-band top and 2.91 eV below the conduction-band bottom. (0/−1) is shallow: no deeper state of its hole was found, and a hydrogen-like model with a calculated band mass of 0.93 free-electron masses binds it by roughly 0.17 eV.", "Counting from the valence-band top, the study from r²SCAN's energies, in the same gap, has (0/−1) shallow, about 0.17 eV from the valence-band top by a hydrogen-like model.", "At a charge of −1, it has 4 S at 2.37 to 2.40 Å, where Zn had 4 S at 2.32 to 2.36 Å. At a charge of +1, it has 4 S at 2.28 to 2.46 Å, where Zn had 4 S at 2.32 to 2.36 Å, and lies 0.6 Å off the site, and 2 S atoms have moved 0.8 to 0.9 Å off their sites.", "In HSE06 some of the charge is in a band at a charge of 0, so that state is left out.", "These further numbers aren't settled. A state at a charge of 0 isn't counted, since some of the charge is in a band. If it is counted, then by HSE06's own states, at +1, 0 and −1, (+1/0) lies 0.01 eV above the valence-band top, and (0/−1) lies 0.20 eV above the valence-band top. The energy of so spread a hole depends on the cell. At its one k-point, the perfect crystal's highest filled level lies 0.15 eV below the valence-band top, and the hole gains up to 0.10 eV by exchange with itself.", "A shallow level's depth isn't the hybrid's own, since the model takes its mass and permittivity from the study in r²SCAN. The level (+1/0) lies so near the valence-band top that the charge +1 may not be stable. HSE06 often makes so wide a gap too narrow, by a few tenths of an eV or, in the widest, by over 2 eV, so levels may lie further from one edge or both than is given, and one just inside the true gap may be missed."]}, "run_times": {"this_property": ["Our DFT code, r²SCAN single point (16 atoms, 36 k-points): 14 s on 4 vCPUs (AMD EPYC).", "Our DFT code, HSE06 single point with band energies (16 atoms, 36 k-points, bands at 1 k-point): 2.1 min on 16 vCPUs (AMD EPYC).", "Our DFT code, r²SCAN single point with band energies (16 atoms, 60 k-points, bands at 4 k-points): 22 s on 4 vCPUs (AMD EPYC).", "Our DFT code, r²SCAN DFPT Γ-point phonons, permittivity and Born charges with their ground state (16 atoms, 48 k-points, further k-points of its own for the field's response): 1.8 min on 16 vCPUs (AMD EPYC).", "pydefect, finite-size charge corrections, 9 runs: 2 to 3 s each on 4 vCPUs (AMD EPYC), summing to 19 s.", "Its runs, timed or not, include those on the perfect crystal, and the semilocal search for the defect's structures."]}}